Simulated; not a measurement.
{"formula": "LiTi2O4", "space_group": "P2/m", "property": "the phonon spectrum, its stability, and the vibrational entropy and zero-point energy", "method": {"name": "harmonic phonons, starting from the crystal as relaxed in r²SCAN+U (U = 1.4 eV on Ti)", "program": "dft", "settings": {"functional": "PBEsol"}, "run_in": "PBEsol", "as_run": ["The crystal was first relaxed again in that method, from 10.73 to 10.40 Å³ per atom and space group Fd-3m, with 14 atoms in its primitive cell. There it has lost its moments, so these are the phonons of another electronic state."], "by_quantity": ["standard entropy: PBEsol, harmonic, at 298 K, on the crystal relaxed again in that", "heat capacity: PBEsol, harmonic, at constant volume, at 298 K, on the crystal relaxed again in that", "highest phonon at Γ without LO–TO splitting: PBEsol, harmonic, on the crystal relaxed again in that"], "in_general": "Force constants come from frozen waves, after relaxing the crystal again if the functional is another, and the LO–TO splitting from Born charges. Anharmonicity is left out, so a structure that heat keeps stable can have imaginary modes. Soft modes depend strongly on the cell, and therefore on the functional. Nine in ten simple crystals' entropies lie within 6% of measured ones (76 tests; CRC Handbook; Robie and Hemingway, 1995). The DFT code gives the forces and Born charges. Our own scripts find the force constants and frequencies at the calculated wavevectors. phonopy interpolates between them, and the scripts sum over its modes.", "caveats": ["Those differ slightly, which adds to the error of any difference between the runs, and can by itself fail a check."]}, "notes": ["Dispersion: every mode's frequency in cm⁻¹ along three lines from Γ, in the reciprocal axes of the conventional cell, up to the wave that doubles the primitive cell. A point with * is interpolated."], "values": {"has_no_imaginary_phonon_by_PBEsol": true, "lowest_optical_phonon_at_Γ_(negative_if_imaginary)_by_PBEsol_in_cm⁻¹": 119, "highest_phonon_at_Γ_without_the_LO_shift_by_PBEsol_in_cm⁻¹": 627, "lowest_phonon_among_the_waves_that_double_the_cell_(negative_if_imaginary)_by_PBEsol_in_cm⁻¹": 91, "most_imaginary_phonon_(negative_or_0_if_there_is_none)_by_PBEsol_in_cm⁻¹": 0, "top_of_the_phonon_spectrum_by_PBEsol_in_cm⁻¹": 631, "mean_phonon_frequency_by_PBEsol_in_cm⁻¹": 373, "ratio_of_the_lowest_phonon_gap's_upper_edge_to_its_lower_(1_if_there_is_no_gap)_by_PBEsol": 1.1, "zero-point_energy_by_PBEsol_in_meV_per_atom": 69.4, "vibrational_entropy_at_298_K_by_PBEsol_in_J/(K·mol_of_atoms)": 16.0, "harmonic_heat_capacity_at_298_K_by_PBEsol_in_J/(K·mol_of_atoms)": 18.9}, "structure": {"cell": {"a": 5.995, "b": 5.914, "c": 8.471, "beta": 90.29}, "sites": [["Li", "2m", 0.2491, 0, 0.6239], ["Li", "2n", 0.2497, 0.5, 0.8722], ["Ti", "1a", 0, 0, 0], ["Ti", "1d", 0.5, 0, 0], ["Ti", "1f", 0, 0.5, 0.5], ["Ti", "1h", 0.5, 0.5, 0.5], ["Ti", "4o", 0.2513, 0.2472, 0.2508], ["O", "2m", 0.0273, 0, 0.2404], ["O", "2m", 0.4812, 0, 0.2323], ["O", "2n", 0.0264, 0.5, 0.2649], ["O", "2n", 0.4801, 0.5, 0.2679], ["O", "4o", 0.2554, 0.2252, 0.0148], ["O", "4o", 0.2594, 0.2702, 0.4825]], "relaxed_in": "r²SCAN+U (U = 1.4 eV on Ti)", "starting_structure": "a measured one from the Crystallography Open Database"}, "notes_on_the_results": {"notes": ["Harmonic phonons with PBEsol, by frozen waves at 6 distinct wavevectors, interpolated by phonopy from a superlattice that is at least 11 Å across. The crystal was first relaxed again in that method, from 10.73 to 10.40 Å³ per atom and space group Fd-3m, with 14 atoms in its primitive cell. There it has lost its moments, so these are the phonons of another electronic state. With its moments it has less symmetry than is printed, which can split modes. The electrons are smeared by 0.15 eV, which weakens any anomaly that comes from the Fermi surface.", "Structure in PBEsol: {\"group\": \"Fd-3m\", \"origin\": 2, \"cell\": {\"a\": 8.352}, \"sites\": [[\"Li\", \"8a\", 0.125, 0.125, 0.125], [\"Ti\", \"16d\", 0.5, 0.5, 0.5], [\"O\", \"32e\", 0.2622, 0.2622, 0.2622]]} Neighbours: Li has 4 O at 1.99 Å [LiO₄ tetrahedron]. Ti has 6 O at 1.99 Å [TiO₆ octahedron, angles 84 to 96°]. O has 1 Li at 1.99 Å and 3 Ti at 1.99 Å. The shortest Ti–Ti distance is 2.95 Å, Li–Ti 3.46 Å and Li–Li 3.62 Å.", "Stability: no mode is imaginary at the wavevectors that were calculated, and the interpolation finds none between them, though it can miss a weak instability to a uniform strain.", "At Γ the optical modes are at 119, 119, 119, 207, 207, 277, 277, 277, 361, 362, 362, 362, 363, 363, 377, 377, 378, 378, 378, 403, 404, 404, 420, 420, 421, 466, 466, 470, 470, 470, 499, 537, 537, 538, 565, 565, 565, 593 and 627 cm⁻¹. The whole spectrum's top is 631 cm⁻¹.", "On the zone's boundary, where a wave doubles the cell, the lowest mode at each point is 91 cm⁻¹ at L and 108 cm⁻¹ at X. The softest has 66% of its kinetic energy on Ti and 33% on O, and moves the atoms mostly across the wavevector.", "Branches, with each element's share of their kinetic energy: 8 from 0 to 230 cm⁻¹ (78% Ti, 19% O); 26 from 253 to 499 cm⁻¹ (60% O, 22% Li, 18% Ti); 8 from 507 to 631 cm⁻¹ (86% O, 12% Ti). The widest gap between them spans 23 cm⁻¹. The lowest gap runs from 230 to 253 cm⁻¹, and the frequency of its upper edge is 1.10 times that of its lower edge.", "The mean frequency is 373 cm⁻¹. By element it is 361 for Li, 264 for Ti and 431 for O. At 298 K the root-mean-square displacement along one axis is 0.108 Å for Li, 0.074 Å for Ti and 0.074 Å for O.", "The zero-point energy is 69.4 meV per atom, and the vibrational free energy, with it, is 50 meV per atom at 298 K, −26 at 600 K and −181 at 1000 K. At 298 K the entropy is 16.0 and the heat capacity at constant volume 18.9 J/(K·mol of atoms), which is 76% of 3R. These leave out anharmonicity, thermal expansion and the electrons' part.", "Along (ζ, 0, 0), ζ = 0: 0 (×3), 119, 119, 119, 207, 207, 277, 277 (×2), 361, 362, 362, 362, 363, 363, 377, 377, 378, 378, 378, 403, 404, 404, 420, 420, 421, 466, 466, 470, 470, 470, 499, 537, 537, 538, 565, 565, 565, 593, 627; ζ = 1/2*: 83, 84, 131, 132, 140, 143, 184, 203, 275, 276, 294, 337, 339, 356, 357, 361, 365, 377, 387, 388, 389, 394, 397, 403, 404, 416, 418, 421, 431, 446, 468, 477, 477, 477, 527, 529, 536, 554, 554, 559, 585, 625; ζ = 1: 108, 108, 162, 162, 171, 171, 215 (×2), 253, 253, 330 (×2), 333, 333, 357, 357, 376, 376, 385, 385, 388, 388, 391, 391, 401 (×2), 408 (×2), 412, 412, 451 (×2), 497, 497, 507, 507, 536, 536, 570 (×2), 580 (×2).", "Along (ζ, ζ, 0), ζ = 0: as above; ζ = 1/2*: 91, 125, 130, 137, 144, 177, 192, 205, 270, 274, 305, 330, 345, 348, 352, 364, 365, 371, 380, 383, 387, 387, 390, 396, 403, 408, 424, 430, 433, 438, 449, 468, 479, 487, 522, 526, 526, 527, 552, 572, 585, 623; ζ = 1: 108 (×2), 162 (×2), 171 (×2), 215 (×2), 253 (×2), 330 (×2), 333 (×2), 357 (×2), 377 (×2), 384 (×2), 387 (×2), 391 (×2), 401 (×2), 408 (×2), 412 (×2), 450 (×2), 498 (×2), 507 (×2), 536 (×2), 570 (×2), 580 (×2).", "Along (ζ, ζ, ζ), ζ = 0: as above; ζ = 1/4*: 61, 62, 115, 130, 135, 137, 197, 198, 277, 277, 291, 344, 350, 351, 352, 363, 363, 378, 378, 384, 384, 391, 401, 402, 414 (×2), 417, 418, 447, 449, 464, 478, 478, 481, 530, 531, 532, 550, 550, 568, 589, 630; ζ = 1/2: 91 (×2), 112, 166, 167, 172, 172, 216, 279, 279, 302, 329, 342, 354, 355, 360, 360, 366, 371, 372, 389, 390, 394, 395, 413, 413, 422, 430, 438, 438, 449, 460, 484, 484, 524, 525, 531, 532, 533, 563, 593, 631."], "on_the_method": {"caveats": ["Its ground state is ferrimagnetic by opposed spins, unequal in size or number, on sites that are all alike in the starting structure."]}}, "run_times": {"this_calculation": ["PBEsol single point (28 atoms, 36 k-points, spin-polarised): 24 s on 4 vCPUs (AMD EPYC).", "PBEsol single point, 2 runs (28 atoms, 294 k-points, spin-polarised): 2.2 to 7.0 min each on 16 vCPUs.", "PBEsol relaxation, 2 runs (28 atoms, 140 k-points, spin-polarised, 10 steps): 3.0 to 7.7 min each on 16 vCPUs.", "PBEsol relaxation (28 atoms, 294 k-points, 4 steps): 26 s on 16 vCPUs (AMD EPYC).", "PBEsol single point, 121 runs: from 12 s (28 atoms, 288 k-points) to 2.5 min (56 atoms, 144 k-points) on 16 vCPUs, summing to 1.8 h.", "phonopy, phonon spectrum and thermal properties from given force constants (14 atoms): 3 s on 4 vCPUs (Intel Xeon).", "phonopy, phonon dispersion from given force constants (14 atoms): 1 s on 4 vCPUs (Intel Xeon).", "Together these used 34 vCPU-hours."]}}